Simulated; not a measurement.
{"formula": "Si2CN4", "space_group": "Aea2", "property": "a dopant's or impurity's charge states, levels and formation energy", "of": {"defect": "Na on C's site"}, "series": ["Guests on C's site in Si2CN4 (Aea2)", "Na on C's site in different crystals"], "results": {"r²SCAN": {"method": {"name": "r²SCAN supercell at one k-point, searched from several starting structures in PBEsol, corrected for its size, and set against HSE06's band edges", "program": "VASP 6.6.1 for the supercells and the alignment of the band edges, and our DFT code for the host's permittivities, gap in HSE06 and competing phases, with our own scripts for the search, the relaxations and the size correction", "known_error": "As it's run here, against 16 measured levels of s and p elements on a site (12 in Si or Ge), this method was 0.09 eV off on average, or 7% of the gap (34% at worst), where guessing mid-gap is 31% off. That passed our mark. It gave no value for 2 more. The tests of the method as it's run here weren't blind: the calculation, and our rules for which values count, were refined after results on those cases had been seen, though nothing was fitted to them. Formation energies were checked only for 8 interstitial 3d metals in Si, and were 0.43 eV (16%) from measured ones on average, and mostly too low.", "formation_energies": "They are VASP's, and aren't shifted to our DFT code's, since no repeat in that code gave one. Only one of the host's elements is set by our DFT code's formation energy of the host. VASP's PAW files here are lighter, and on 247 binary compounds such files' formation energies differed from our DFT code's by 2% on average, but by up to 0.6 eV an ion in oxides."}, "values": {"stable_charges": null, "transition_levels": null, "formation_energy_with_fermi_level_at_valence_band_top_eV": null, "formation_energy_with_fermi_level_in_mid_gap_eV": null}}, "HSE06": {"method": {"name": "HSE06 supercell at one k-point, with the atoms relaxed from where r²SCAN left them after a search in PBEsol, and also from where the other hybrid did, and corrected for its size", "program": "Our DFT code, after the semilocal runs in VASP 6.6.1, with our own scripts for the search, the relaxations and the size correction", "known_error": "As it's run here, against 18 measured levels of s and p elements on a site (13 in Si or Ge), this method was 0.08 eV off on average, or 9% of the gap (36% at worst), and mostly too high, where guessing mid-gap is 32% off. That passed our mark. The tests of the method as it's run here weren't blind: the calculation, and our rules for which values count, were refined after results on those cases had been seen, though nothing was fitted to them."}, "values": {"stable_charges": null, "transition_levels": null}}, "DD-RSH-CAM": {"method": {"name": "DD-RSH-CAM supercell at one k-point, with the atoms relaxed from where r²SCAN left them after a search in PBEsol, and also from where the other hybrid did, and corrected for its size", "program": "Our DFT code, after the semilocal runs in VASP 6.6.1, with our own scripts for the search, the relaxations and the size correction", "known_error": "As it's run here, against 16 measured levels of s and p elements on a site (13 in Si or Ge), this method was 0.10 eV off on average, or 10% of the gap (42% at worst), and mostly too high, where guessing mid-gap is 31% off. That passed our mark. It gave no value for 2 more. The tests of the method as it's run here weren't blind: the calculation, and our rules for which values count, were refined after results on those cases had been seen, though nothing was fitted to them."}, "values": {"stable_charges": null, "transition_levels": null}}}, "explaining_quantities": {"about": "These are for the first supercell, and the charges that came out stable, except those whose energy is only an estimate. Each functional relaxes from the last one's structure, and stops once it's predicted to gain under 8 meV more (16 in r²SCAN, after its first step), so distances may be a few hundredths of an Å off its own minimum, or still the last one's. One k-point can split bonds that should be equal, by as much as 6% for a soft centre in a narrow gap, and so a splitting of that size doesn't show a real distortion. A guest's move off its site may be false too. Orbitals are Kohn–Sham ones at the supercell's one k-point, which misses the band edges, and count from that functional's own valence-band top with no correction for the cell's charge, so they aren't transition levels. The nearest atoms needn't all be bonded.", "host_band_edges_on_r²SCAN's_structure_with_the_mean_potentials_aligned": {"r²SCAN": {"valence_band_top_eV": 0.0, "conduction_band_bottom_eV": 4.94}, "HSE06": {"valence_band_top_eV": -0.61, "conduction_band_bottom_eV": 5.17}}, "r²SCAN": {"moments_and_shares": "within VASP's atomic spheres", "nearest_atoms_of_the_replaced_atom_Å": {"N": [1.21, 1.21]}, "by_charge": {"+3": {"is_settled": false, "nearest_atoms_Å": {"N": [2.44, 2.45, 2.5, 2.72, 2.95, 3.0, 3.02], "C": [2.54, 2.57, 2.81]}, "guest_off_its_site_Å": 2.79, "largest_move_of_a_host_atom_Å": 1.05, "the_cell's_moment_μB": 0, "highest_filled_orbital": {"eV": -0.08, "percent_on_the_guest": 0}, "lowest_empty_orbital": {"eV": 2.61, "percent_on_the_guest": 0}}, "+2": {"is_settled": false, "nearest_atoms_Å": {"N": [2.52, 2.53, 2.59, 2.61, 2.73, 2.73, 3.03], "C": [2.64, 2.74, 2.96]}, "guest_off_its_site_Å": 2.3, "the_cell's_moment_μB": 1, "moment_on_the_guest_μB": 0.0, "highest_filled_orbital": {"eV": 1.54, "percent_on_the_guest": 0}, "lowest_empty_orbital": {"eV": 3.03, "percent_on_the_guest": 0}}, "+1": {"is_settled": false, "nearest_atoms_Å": {"N": [2.39, 2.54, 2.65, 2.69, 2.71, 2.88], "C": [2.6, 2.6, 2.98]}, "guest_off_its_site_Å": 2.53, "largest_move_of_a_host_atom_Å": 1.39, "the_cell's_moment_μB": 0, "highest_filled_orbital": {"eV": 1.63, "percent_on_the_guest": 1}, "lowest_empty_orbital": {"eV": 3.3, "percent_on_the_guest": 0}}, "0": {"is_settled": false, "nearest_atoms_Å": {"N": [2.27, 2.51, 2.58, 2.62, 2.64, 2.65], "C": [2.62, 2.68]}, "guest_off_its_site_Å": 2.51, "largest_move_of_a_host_atom_Å": 0.82, "the_cell's_moment_μB": 1, "moment_on_the_guest_μB": 0.0, "highest_filled_orbital": {"eV": 2.01, "percent_on_the_guest": 1}, "lowest_empty_orbital": {"eV": 3.51, "percent_on_the_guest": 0}}, "-1": {"is_settled": false, "nearest_atoms_Å": {"N": [2.31, 2.32, 2.64, 2.75], "C": [2.72, 2.73, 2.79]}, "guest_off_its_site_Å": 2.19, "largest_move_of_a_host_atom_Å": 0.56, "the_cell's_moment_μB": 0, "highest_filled_orbital": {"eV": 2.65, "percent_on_the_guest": 0}, "lowest_empty_orbital": {"eV": 5.0, "percent_on_the_guest": 0}}, "-3": {"is_settled": false, "nearest_atoms_Å": {"N": [2.32, 2.37, 2.39, 2.52], "C": [2.68]}, "guest_off_its_site_Å": 2.22, "largest_move_of_a_host_atom_Å": 1.02, "the_cell's_moment_μB": 0, "highest_filled_orbital": {"eV": 2.54, "percent_on_the_guest": 0}, "lowest_empty_orbital": {"eV": 4.37, "percent_on_the_guest": 0}}}}, "HSE06": {"moments_and_shares": "Hirshfeld's and Voronoi's, in our DFT code", "nearest_atoms_of_the_replaced_atom_Å": {"N": [1.2, 1.2]}, "by_charge": {"+3": {"is_settled": false, "nearest_atoms_Å": {"N": [2.48, 2.49, 2.55, 2.69, 2.93, 2.95, 3.06, 3.06], "C": [2.53, 2.55, 2.78]}, "guest_off_its_site_Å": 2.82, "largest_move_of_a_host_atom_Å": 0.81, "the_cell's_moment_μB": 0, "highest_filled_orbital": {"eV": -0.07, "percent_on_the_guest": 0}, "lowest_empty_orbital": {"eV": 4.56, "percent_on_the_guest": 2}}, "+2": {"is_settled": false, "nearest_atoms_Å": {"N": [2.52, 2.53, 2.62, 2.63, 2.72, 2.73, 3.04], "C": [2.64, 2.78, 2.96]}, "guest_off_its_site_Å": 2.27, "largest_move_of_a_host_atom_Å": 1.39, "the_cell's_moment_μB": 1, "moment_on_the_guest_μB": 0.02, "highest_filled_orbital": {"eV": 1.68, "percent_on_the_guest": 2}, "lowest_empty_orbital": {"eV": 4.52, "percent_on_the_guest": 4}}, "+1": {"is_settled": false, "nearest_atoms_Å": {"N": [2.39, 2.59, 2.63, 2.76, 2.81, 2.88], "C": [2.62, 2.63, 2.92]}, "guest_off_its_site_Å": 2.42, "largest_move_of_a_host_atom_Å": 1.62, "the_cell's_moment_μB": 0, "highest_filled_orbital": {"percent_on_the_guest": 1}, "lowest_empty_orbital": {"eV": 4.52, "percent_on_the_guest": 3}}, "0": {"is_settled": false, "nearest_atoms_Å": {"N": [2.25, 2.52, 2.57, 2.63, 2.65, 2.67], "C": [2.62, 2.68]}, "guest_off_its_site_Å": 2.5, "largest_move_of_a_host_atom_Å": 0.81, "the_cell's_moment_μB": 1, "moment_on_the_guest_μB": 0.01, "highest_filled_orbital": {"eV": 2.05, "percent_on_the_guest": 3}, "lowest_empty_orbital": {"eV": 4.56, "percent_on_the_guest": 1}}, "-1": {"is_settled": false, "nearest_atoms_Å": {"N": [2.27, 2.28, 2.66, 2.76], "C": [2.74, 2.77, 2.8]}, "guest_off_its_site_Å": 2.15, "largest_move_of_a_host_atom_Å": 0.56, "the_cell's_moment_μB": 0, "highest_filled_orbital": {"eV": 2.73, "percent_on_the_guest": 0}, "lowest_empty_orbital": {"eV": 5.89, "percent_on_the_guest": 0}}, "-3": {"is_settled": false, "nearest_atoms_Å": {"N": [2.29, 2.36, 2.39, 2.52], "C": [2.68]}, "guest_off_its_site_Å": 2.21, "largest_move_of_a_host_atom_Å": 1.03, "the_cell's_moment_μB": 0, "highest_filled_orbital": {"eV": 2.62, "percent_on_the_guest": 0}, "lowest_empty_orbital": {"eV": 5.34, "percent_on_the_guest": 1}}}}, "DD-RSH-CAM": {"moments_and_shares": "Hirshfeld's and Voronoi's, in our DFT code", "nearest_atoms_of_the_replaced_atom_Å": {"N": [1.19, 1.19]}, "by_charge": {"+3": {"is_settled": false, "nearest_atoms_Å": {"N": [2.46, 2.47, 2.51, 2.65, 2.96, 2.99, 3.0, 3.05], "C": [2.53, 2.56, 2.8]}, "guest_off_its_site_Å": 2.82, "largest_move_of_a_host_atom_Å": 0.86, "the_cell's_moment_μB": 0, "highest_filled_orbital": {"eV": -0.09, "percent_on_the_guest": 0}, "lowest_empty_orbital": {"eV": 6.59, "percent_on_the_guest": 2}}, "+2": {"is_settled": false, "nearest_atoms_Å": {"N": [2.51, 2.55, 2.69, 2.71, 2.75, 2.78, 2.99], "C": [2.65, 2.84, 2.94]}, "guest_off_its_site_Å": 2.17, "largest_move_of_a_host_atom_Å": 1.57, "the_cell's_moment_μB": 1, "moment_on_the_guest_μB": 0.02, "highest_filled_orbital": {"eV": 1.41, "percent_on_the_guest": 2}, "lowest_empty_orbital": {"eV": 6.29, "percent_on_the_guest": 5}}, "+1": {"is_settled": false, "nearest_atoms_Å": {"N": [2.37, 2.63, 2.63, 2.82, 2.86, 2.94], "C": [2.61, 2.65, 2.87]}, "guest_off_its_site_Å": 2.35, "largest_move_of_a_host_atom_Å": 1.73, "the_cell's_moment_μB": 0, "highest_filled_orbital": {"eV": 1.82, "percent_on_the_guest": 1}, "lowest_empty_orbital": {"eV": 6.17, "percent_on_the_guest": 4}}, "-1": {"is_settled": false, "nearest_atoms_Å": {"N": [2.26, 2.27, 2.67, 2.73], "C": [2.75, 2.76, 2.79]}, "guest_off_its_site_Å": 2.14, "largest_move_of_a_host_atom_Å": 0.55, "the_cell's_moment_μB": 0, "highest_filled_orbital": {"eV": 2.84, "percent_on_the_guest": 0}, "lowest_empty_orbital": {"eV": 7.57, "percent_on_the_guest": 0}}, "-3": {"is_settled": false, "nearest_atoms_Å": {"N": [2.28, 2.35, 2.36, 2.48], "C": [2.63]}, "guest_off_its_site_Å": 2.19, "largest_move_of_a_host_atom_Å": 1.02, "the_cell's_moment_μB": 0, "highest_filled_orbital": {"eV": 2.71, "percent_on_the_guest": 0}, "lowest_empty_orbital": {"eV": 7.02, "percent_on_the_guest": 1}}}}}, "structure": {"host": {"relaxed_in": "r²SCAN", "relaxed_by": "our DFT code", "cell": {"a": 5.467, "b": 13.926, "c": 4.85}, "sites": [["Si", "8b", 0.097, 0.2023, 0], ["C", "4a", 0, 0, 0.0491], ["N", "8b", 0.0282, 0.0856, 0.0553], ["N", "8b", 0.1257, 0.228, 0.6543]], "starting_structure": "a calculated one from the Materials Project"}, "defect_in_r²SCAN": {"supercell_vectors_Å": [[10.935, 0.0, 0.0], [5.467, -6.963, -7.274], [5.467, 6.963, -7.274]], "the_16_nearest_atoms_from_the_guest_by_charge_Å": {"+3, not settled": [["N", 2.37, -0.6, 0.01], ["N", 0.03, -0.7, -2.34], ["N", 0.04, -0.68, 2.4], ["C", -0.03, 0.52, 2.48], ["C", -0.07, 0.5, -2.52], ["N", 0.63, -2.6, 0.48], ["C", 2.76, 0.55, -0.01], ["N", -2.85, 0.73, -0.13], ["N", -0.12, 1.73, 2.45], ["N", -0.21, 1.7, -2.49], ["N", -3.05, -0.36, -0.06], ["Si", 2.17, -2.26, -0.27], ["Si", 0.5, -2.32, 2.18], ["N", 3.05, 1.72, 0.04], ["Si", 0.51, -2.31, -2.68], ["Si", -0.5, -3.67, -0.27]], "+2, not settled": [["N", 0.04, 1.6, 1.94], ["N", -2.48, -0.5, -0.15], ["N", -0.27, -0.61, -2.5], ["N", 2.53, -0.62, -0.16], ["C", 2.56, 0.59, -0.22], ["N", -0.84, -2.58, 0.28], ["N", -0.22, 0.68, 2.64], ["C", -0.16, 0.59, -2.67], ["C", -2.89, 0.65, -0.18], ["N", 2.43, 1.79, -0.21], ["N", -0.03, 1.78, -2.68], ["Si", -2.39, -2.17, -0.46], ["Si", -0.82, -2.69, 1.94], ["Si", 0.38, -3.62, -0.49], ["N", -3.2, 1.8, -0.14], ["Si", -0.71, -2.22, -2.88]], "+1, not settled": [["N", 0.34, 0.29, -2.35], ["N", 0.34, 0.6, 2.44], ["C", 0.2, -0.6, 2.52], ["C", -2.54, -0.55, -0.03], ["N", 2.6, 0.52, 0.06], ["N", -2.61, 0.66, -0.05], ["N", 0.86, 2.53, 0.49], ["N", -2.31, -1.73, 0.06], ["C", 2.91, -0.65, -0.02], ["N", 0.04, -1.79, 2.52], ["N", 0.2, -0.61, -3.14], ["Si", 0.75, 2.25, 2.2], ["Si", 2.39, 2.18, -0.25], ["Si", 0.73, 2.14, -2.72], ["Si", -0.31, 3.56, -0.27], ["N", 3.12, -1.83, -0.05]], "0, not settled": [["N", -0.03, 1.11, 1.98], ["N", -0.33, -0.66, -2.4], ["N", -0.33, -0.1, 2.56], ["C", -0.15, 0.53, -2.56], ["N", -2.57, -0.54, -0.05], ["N", -0.79, -2.47, 0.51], ["N", 2.56, -0.68, 0.07], ["C", 2.62, 0.53, -0.03], ["Si", -0.63, -1.82, 2.21], ["C", -2.95, 0.61, -0.02], ["N", 0.04, 1.72, -2.55], ["N", 2.59, 1.73, -0.11], ["Si", -2.34, -2.21, -0.25], ["N", 0.47, 3.49, 0.52], ["Si", -0.74, -2.3, -2.67], ["Si", 0.33, -3.61, -0.2]], "-1, not settled": [["N", -0.07, 0.66, -2.21], ["N", 0.14, -0.79, -2.17], ["N", 2.41, 1.02, 0.36], ["C", -2.71, -0.01, 0.27], ["C", 0.03, -0.06, 2.72], ["N", -2.45, -1.19, 0.39], ["C", 2.78, -0.13, 0.27], ["N", 0.21, 1.14, 2.7], ["N", -0.14, -1.25, 2.71], ["N", -2.88, 1.18, 0.23], ["N", 0.72, 3.1, 0.76], ["Si", 0.45, 2.2, -2.45], ["N", 3.07, -1.29, 0.26], ["N", -0.65, -3.2, 0.76], ["Si", -0.37, -2.33, -2.44], ["Si", 2.21, 2.68, -0.02]], "-3, not settled": [["N", -0.8, -0.52, -2.11], ["N", 2.17, -0.93, 0.17], ["N", -0.95, 0.93, -1.99], ["N", 2.12, 1.36, 0.12], ["C", 2.66, 0.22, -0.27], ["C", -0.82, 0.15, 2.87], ["N", -0.96, -1.05, 2.83], ["Si", 1.46, 2.86, 0.07], ["N", -0.67, 1.35, 2.92], ["Si", -1.29, -2.07, -2.28], ["N", -0.11, 3.23, 0.9], ["N", -3.24, -0.92, 0.53], ["Si", -0.45, 2.49, -2.29], ["N", -1.56, -3.03, 0.93], ["Si", 2.43, -2.57, 0.09], ["C", -3.57, 0.24, 0.46]]}}}, "notes": {"on all the methods": ["Charges from +3 to −3 were calculated, in a supercell of 84 atoms whose images lie 10.9 Å apart. There, at one mean-value k-point, away from Γ, VASP relaxed 41 defect structures with PBEsol, and then, with r²SCAN, the best at each charge that the defect held. A relaxation stops, often at its first step in the second functional, once it is predicted to gain under 4 meV more in the first or 8 meV in the second (16 after its first step), and that gain is counted. One that runs out of steps may have up to 50 meV left. The size correction (after Kumagai and Oba) uses a static permittivity of 5.0 to 8.9 by axis.", "Only the nearest neighbours are listed, so longer bonds may be left out.", "Every value leaves out spin–orbit coupling, which in r²SCAN hardly changes the host's gap.", "The host was relaxed with its symmetry kept. On a coarser k-mesh that both codes took, VASP's gap with the supercell's PAW files differs from our DFT code's in HSE06 by +0.001 eV (+0.0%), and in DD-RSH-CAM by +0.026 eV (+0.4%).", "DD-RSH-CAM's share of exact exchange comes from the electronic permittivity in r²SCAN, and wasn't made self-consistent. Fitted to the screening in the random-phase approximation on r²SCAN's bands, its inverse range is 1.31 Å⁻¹.", "The search can miss a lower structure. In the quickest 59 settled defects of a random sample, twelve further random starting structures at each charge that they held lowered the least energy at some Fermi level by over 0.1 eV in 8, in r²SCAN's first supercell, and by up to 1.3 eV (26% of that gap). This record's search had no such random structures.", "To scale any error here, 0.1 eV is 1.7% of this crystal's gap in HSE06. The tests and other runs of ours that the methods' notes cite mostly used earlier builds of the programs."], "on r²SCAN": ["The band edges are HSE06's, by our DFT code, 5.8 eV apart, with the top placed by VASP. Aligned by the mean electrostatic potential, HSE06's valence-band top lies 0.61 eV below r²SCAN's, and its conduction-band bottom 0.23 eV above r²SCAN's, whose gap is 4.94 eV with the supercell's settings. Unless it is said below, a deep level stays put while those edges move, so its depth changes by that edge's shift.", "The defect's levels aren't settled, since at a charge of −3 a rearrangement reached the far half of the cell. Started from the same rearrangement, the perfect supercell gains nothing that matters in PBEsol, so the rearrangement is the defect's own, and reaches too far for this cell.", "The study goes on without counting those runs of the defect, so none of the numbers below is settled. It takes more than one electron at once (negative U), and there the charge −2 lies 0.25 eV higher.", "At a charge of −3, it has 4 N at 2.32 to 2.52 Å and 1 C at 2.68 Å, where C had 2 N at 1.20 Å, and lies 2.2 Å off the site, and 2 C atoms have moved 1.0 Å off their sites, and two N have formed a bond of 1.46 Å. At a charge of −1, it has 4 N at 2.31 to 2.75 Å and 3 C at 2.72 to 2.79 Å, where C had 2 N at 1.20 Å, and lies 2.2 Å off the site, and two N have formed a bond of 1.46 Å. At a charge of 0, with one unpaired electron and 91% of the atoms' spin on two N, it has 6 N at 2.27 to 2.65 Å and 2 C at 2.62 to 2.68 Å, where C had 2 N at 1.20 Å, and lies 2.5 Å off the site, and one N atom has moved 0.8 Å towards the defect's site, and two N have formed a bond of 1.37 Å. At a charge of +1, it has 6 N at 2.39 to 2.88 Å and 2 C at 2.60 Å, where C had 2 N at 1.20 Å (of which 1 N is now 3.20 Å away), and lies 2.5 Å off the site, and one N atom has moved 1.4 Å off its site, and two N have formed a bond of 1.20 Å. At a charge of +2, with one unpaired electron and 62% of the atoms' spin on one N, it has 7 N at 2.52 to 3.03 Å and 3 C at 2.64 to 2.96 Å, where C had 2 N at 1.20 Å, and lies 2.3 Å off the site, and one N atom has moved 1.3 Å off its site, and two N have formed a bond of 1.18 Å.", "By these energies the crystal can't form from N₂ at 1000 K and 1 bar (−1.03 eV for N), so, of the growths that its competing phases allow, the one that needs the least of that gas is taken, whether or not it is the best. Where the energy is below zero, the defect would form until it had moved the Fermi level. These energies put the crystal 82 meV per atom above its competing phases of other formulas, so it is taken as level with them, which narrows the chemical potentials' range or fixes them.", "Its luminescence isn't settled, since its levels aren't, so these numbers are only for information. Of that relaxation, 0.24 eV is the correction for the cell's size, mostly for the ions' polarisation beyond it. The motion and its forces are only those within the cell. An atom moves by 1.5 Å or more, even to the nearest copy of the final structure. By the forces that set off that motion, the phonons' mean energy is 85 meV, and so the Huang–Rhys factor is 19. That makes the band 0.89 eV wide at half its height in the cold, and 0.92 eV at 300 K. The two states' parabolas cross 0.23 eV up, which is the classical barrier to capture without light. Any error in HSE06's gap passes into these energies.", "At a charge of −3 at least one starting structure didn't settle, or moved atoms too far out for this cell, and is left out. The search stops at a charge of −3, though the defect may have room for more electrons. So a level may be missing, and the formation energy too high where the Fermi level is high. Runs beyond it were made, but some didn't settle or moved atoms too far out for this cell.", "These further numbers aren't settled. Another state at a charge of −3 isn't counted, since a rearrangement reached the far half of the cell. If it is counted, then by r²SCAN's own states, at +3, +2, +1, 0, −1, −2 and −3, (0/−3) lies 2.08 eV below the conduction-band bottom.", "The chemical potentials rest on energies at 0 K in r²SCAN, by our DFT code, of the elements, the host and any competing phases, each relaxed within its symmetry and searched for lower magnetic states in small cells. Those phases were picked from lists of known and predicted crystals by earlier calculations and learned potentials' estimates, so one may have been missed. Unmeasured cells that seem to be only the host with a little of the guest weren't counted.", "The formation energy depends only on the difference between the two chemical potentials, and other pairs may give the same.", "At a charge of −3, −1, 0, +1 and +2 it has moved so far that it is really an interstitial beside a vacancy.", "This Na has no valence electron left to give once the defect's charge is −3, so at −1 and +1 the further holes are on the host's atoms."], "on HSE06": ["The defect's levels aren't settled, since at a charge of −3 a rearrangement reached the far half of the cell. Started from the same rearrangement, the perfect supercell gains nothing that matters in PBEsol, so the rearrangement is the defect's own, and reaches too far for this cell. The study goes on without counting those runs of the defect, so none of the numbers below is settled.", "Our DFT code then relaxed the perfect cell and ten of the defect's structures in HSE06, on the same lattice. The perfect cell's atoms moved by up to 0.01 Å, which gained 0.07 eV, and the defect's structures were given the same moves beforehand. The valence-band top and the gap of 5.78 eV are HSE06's by our DFT code for the crystal's own cell, whose atoms were relaxed likewise, but on a k-mesh and with its symmetry kept. That widened the gap by 0.01 eV.", "At each structure's end our DFT code searched for a lower electronic state, with the net spin free. The atoms were held in that search, so it can miss a state that is lower only once they have moved. At a charge of +1 the state that counts is that search's, with opposed moments and no net spin, and lies 0.24 eV below the state with no net spin from which the search began, which is part of its gain on relaxing.", "At a charge of +3 the defect was also relaxed from the structure and spin that it has in DD-RSH-CAM, which gave the state that counts, whose gain on relaxing is from there. At a charge of +2 the defect was also relaxed from the structure and spin that it has in DD-RSH-CAM, which gave no clearly lower state that it holds tightly.", "It takes more than one electron at once (negative U), and there the charge −2 lies 0.29 eV higher.", "At a charge of −3, it has 4 N at 2.29 to 2.52 Å and 1 C at 2.68 Å, where C had 2 N at 1.20 Å, and lies 2.2 Å off the site, and 2 C atoms have moved 1.0 Å off their sites, and two N have formed a bond of 1.45 Å. At a charge of −1, it has 4 N at 2.27 to 2.76 Å and 2 C at 2.74 to 2.77 Å, where C had 2 N at 1.20 Å, and lies 2.1 Å off the site, and two N have formed a bond of 1.45 Å. At a charge of 0, with one unpaired electron and 78% of the atoms' spin on two N, it has 6 N at 2.25 to 2.67 Å and 2 C at 2.62 to 2.68 Å, where C had 2 N at 1.20 Å, and lies 2.5 Å off the site, and one N atom has moved 0.8 Å towards the defect's site, and two N have formed a bond of 1.36 Å. At a charge of +1, it has 6 N at 2.39 to 2.88 Å and 2 C at 2.62 Å, where C had 2 N at 1.20 Å (of which 1 N is now 3.10 Å away), and lies 2.4 Å off the site, and one N atom has moved 1.6 Å off its site, and two N have formed a bond of 1.17 Å. At a charge of +2, with one unpaired electron and 81% of the atoms' spin on two N, it has 7 N at 2.52 to 3.04 Å and 3 C at 2.64 to 2.96 Å, where C had 2 N at 1.20 Å, and lies 2.3 Å off the site, and one N atom has moved 1.4 Å off its site, and two N have formed a bond of 1.16 Å.", "The defect's own relaxation in HSE06 gained 0.03 eV at +3, 0.03 eV at +2, 0.27 eV at +1, 0.02 eV at 0, 0.02 eV at −1, 0.02 eV at −2 and 0.02 eV at −3.", "Its luminescence isn't settled, since its levels aren't, so these numbers are only for information. Of that relaxation, 0.26 eV is the correction for the cell's size, mostly for the ions' polarisation beyond it. The motion and its forces are only those within the cell. An atom moves by 1.5 Å or more, even to the nearest copy of the final structure. By the forces that set off that motion, the phonons' mean energy is 89 meV, and so the Huang–Rhys factor is 21. That makes the band 0.96 eV wide at half its height in the cold, and 0.99 eV at 300 K. The two states' parabolas cross 0.25 eV up, which is the classical barrier to capture without light. Any error in HSE06's gap passes into these energies.", "At a charge of −3 at least one starting structure didn't settle, or moved atoms too far out for this cell, and is left out. The search stops at a charge of −3, though the defect may have room for more electrons. So a level may be missing where the Fermi level is high. Runs beyond it were made, but some didn't settle or moved atoms too far out for this cell.", "These further numbers aren't settled. Another state at a charge of −3 isn't counted, since a rearrangement reached the far half of the cell before the hybrid's own relaxation. If it is counted, then by HSE06's own states, at +3, +2, +1, 0, −1, −2 and −3, (0/−3) lies 2.18 eV below the conduction-band bottom.", "At a charge of −3, −1, 0, +1 and +2 it has moved so far that it is really an interstitial beside a vacancy.", "This Na has no valence electron left to give once the defect's charge is −3, so at −1 and +1 the further holes are on the host's atoms."], "on DD-RSH-CAM": ["The defect's levels aren't settled, since at a charge of −3 a rearrangement reached the far half of the cell. Started from the same rearrangement, the perfect supercell gains nothing that matters in PBEsol, so the rearrangement is the defect's own, and reaches too far for this cell. The study goes on without counting those runs of the defect, so none of the numbers below is settled.", "Our DFT code then relaxed the perfect cell and ten of the defect's structures in DD-RSH-CAM, on the same lattice. The perfect cell's atoms moved by up to 0.05 Å, which gained 0.35 eV, and the defect's structures were given the same moves beforehand. The valence-band top and the gap of 7.46 eV are DD-RSH-CAM's by our DFT code for the crystal's own cell, whose atoms were relaxed likewise, but on a k-mesh and with its symmetry kept. That widened the gap by 0.04 eV. DD-RSH-CAM's share of exact exchange falls from 100% at short range to 30% at long range, which is the inverse of the crystal's electronic permittivity, and is half way between at 0.4 Å.", "At each structure's end our DFT code searched for a lower electronic state, with the net spin free. The atoms were held in that search, so it can miss a state that is lower only once they have moved. At a charge of +1 the state that counts is that search's, with opposed moments and no net spin, and lies 0.76 eV below the state with no net spin from which the search began, which is part of its gain on relaxing.", "At a charge of +3 the defect was also relaxed from the structure and spin that it has in HSE06, which gave no clearly lower state that it holds tightly. At a charge of +2 the defect was also relaxed from the structure and spin that it has in HSE06, which gave no clearly lower state that it holds tightly.", "It takes more than one electron at once (negative U), and there the charge −2 lies 0.38 eV higher.", "That puts (+3/+2) 4.70 eV, (+2/+1) 3.54 eV, (+1/0) 2.88 eV, (0/−1) 1.92 eV and (−1/−3) 0.79 eV below HSE06's conduction-band bottom.", "At a charge of −3, it has 4 N at 2.28 to 2.48 Å and 1 C at 2.63 Å, where C had 2 N at 1.19 Å, and lies 2.2 Å off the site, and 2 C atoms have moved 1.0 Å off their sites, and two N have formed a bond of 1.45 Å. At a charge of −1, it has 4 N at 2.26 to 2.73 Å and 2 C at 2.75 Å, where C had 2 N at 1.19 Å, and lies 2.1 Å off the site, and two N have formed a bond of 1.45 Å. At a charge of +1, it has 5 N at 2.37 to 2.86 Å and 3 C at 2.61 to 2.87 Å, where C had 2 N at 1.19 Å (of which 1 N is now 3.00 Å away), and lies 2.3 Å off the site, and one N atom has moved 1.7 Å off its site, and two N have formed a bond of 1.16 Å. At a charge of +2, with one unpaired electron and 85% of the atoms' spin on two N, it has 7 N at 2.51 to 2.99 Å and 3 C at 2.65 to 2.94 Å, where C had 2 N at 1.19 Å, and lies 2.2 Å off the site, and one N atom has moved 1.6 Å off its site, and two N have formed a bond of 1.16 Å. At a charge of +3, it has 7 N at 2.46 to 3.00 Å and 3 C at 2.53 to 2.80 Å, where C had 2 N at 1.19 Å (of which 1 N is now 3.05 Å away), and lies 2.8 Å off the site, and one N atom has moved 0.9 Å towards the defect's site, and two N have formed a bond of 1.08 Å.", "The defect's own relaxation in DD-RSH-CAM gained 0.17 eV at +3, 0.19 eV at +2, 0.93 eV at +1, 0.10 eV at 0, 0.08 eV at −1, 0.11 eV at −2 and 0.10 eV at −3.", "At a charge of +2 the defect can capture an electron from the conduction-band bottom, which frees 4.30 eV. Its luminescence isn't settled, since its levels aren't, so these numbers are only for information. Of that relaxation, 0.16 eV is the correction for the cell's size, mostly for the ions' polarisation beyond it. The motion and its forces are only those within the cell. An atom moves by 1.5 Å or more, even to the nearest copy of the final structure. By the forces that set off that motion, the phonons' mean energy is 65 meV, and so the Huang–Rhys factor is 31. That makes the band 0.85 eV wide at half its height in the cold, and 0.92 eV at 300 K. The two states' parabolas cross 0.67 eV up, which is the classical barrier to capture without light. Any error in DD-RSH-CAM's gap passes into these energies.", "At a charge of −3 at least one starting structure didn't settle, or moved atoms too far out for this cell, and is left out. The search stops at a charge of −3, though the defect may have room for more electrons. So a level may be missing where the Fermi level is high. Runs beyond it were made, but some didn't settle or moved atoms too far out for this cell.", "These further numbers aren't settled. Another state at a charge of −3 isn't counted, since a rearrangement reached the far half of the cell before the hybrid's own relaxation.", "At a charge of −3, −1, +1, +2 and +3 it has moved so far that it is really an interstitial beside a vacancy.", "This Na has no valence electron left to give once the defect's charge is −3, so at −1, +1 and +3 the further holes are on the host's atoms."]}, "run_times": ["HSE06 single point, with a search for lower states, in our DFT code, 2 runs (84 atoms): 214 to 1,128 s each on 8 vCPUs (AMD EPYC, Intel Xeon).", "HSE06 relaxation, with a search for lower states, in our DFT code, 12 runs (84 atoms): 197 to 3,035 s each on 8 vCPUs (AMD EPYC, Intel Xeon).", "HSE06 band edges of the host in our DFT code (14 atoms): 15 s on 16 vCPUs (AMD EPYC).", "HSE06 relaxation of the host's own cell in our DFT code (14 atoms): 46 s on 8 vCPUs (Intel Xeon).", "HSE06 band edges of the host in our DFT code (14 atoms): 40 s on 8 vCPUs (AMD EPYC).", "DD-RSH-CAM single point, with a search for lower states, in our DFT code, 2 runs (84 atoms): 345 to 798 s each on 8 vCPUs (AMD EPYC).", "DD-RSH-CAM relaxation, with a search for lower states, in our DFT code, 13 runs (84 atoms): 413 to 4,601 s each on 8 vCPUs (AMD EPYC, Intel Xeon).", "DD-RSH-CAM band edges of the host in our DFT code (14 atoms): 22 s on 16 vCPUs (AMD EPYC).", "DD-RSH-CAM relaxation of the host's own cell in our DFT code (14 atoms): 86 s on 8 vCPUs (AMD EPYC).", "DD-RSH-CAM band edges of the host in our DFT code (14 atoms): 120 s on 8 vCPUs (Intel Xeon)."]}